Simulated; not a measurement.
{"formula": "C7H10F6O4", "space_group": "C2/c", "property": "relaxed structure and formation energy", "method": {"name": "r²SCAN+rVV10", "program": "dft", "known_error": "On molecular and organic crystals with hydrogen in our tests, none with a Hubbard U, it put 14 formation energies 0.1 eV per atom below their measured enthalpies, and made volumes 5% too small, on average. Its competing phases and elements may have used any of our builds. Put on one zero, their energies agreed within 0.13 meV per atom in nine of ten, but about one magnetic run in fifty ended in another state."}, "notes": ["The hull is built from a list of measured and predicted phases of these elements, in the same method. Most of those were relaxed by a learned potential and then loosely by DFT, which in a few left the potential's cell as it was.", "The formation energy leaves out zero-point energy, which matters with so much hydrogen.", "The cohesive energy is relative to free atoms, and not to free molecules.", "An organic compound can lie far above the hull and still keep, since its bonds change only over high barriers.", "The groups are judged by their atoms' distances, and leave out bonds to metals.", "A label such as C1 counts that element's sites, in the structure's order.", "The formation energy is relative to graphite, H₂ molecules, O₂ molecules and F₂ molecules.", "Our list of phases has no other structure of this formula, so none was compared.", "In a crystal of molecules, the gap in r²SCAN+rVV10 was typically 35 to 45% narrower than by G₀W₀ in our tests."], "structure": {"cell": {"a": 17.47, "b": 6.522, "c": 9.025, "beta": 107.18}, "sites": [["C", "4e", 0, 0.0767, 0.25], ["C", "8f", 0.0667, 0.209, 0.2207], ["C", "8f", 0.138, 0.0709, 0.2163], ["C", "8f", 0.1542, 0.5138, 0.85], ["H", "8f", 0.0106, 0.3558, 0.4361], ["H", "8f", 0.0247, -0.0207, 0.3511], ["H", "8f", 0.1478, 0.4521, 0.7348], ["H", "8f", 0.1493, 0.3914, 0.9282], ["H", "8f", 0.2119, 0.4097, 0.3946], ["O", "8f", 0.0439, 0.3072, 0.0771], ["O", "8f", 0.0903, 0.3462, 0.3465], ["F", "8f", 0.1134, 0.0892, 0.6204], ["F", "8f", 0.1757, -0.0041, 0.3572], ["F", "8f", 0.1922, 0.174, 0.1665]], "relaxed_in": "r²SCAN+rVV10", "before_relaxation": {"source": "a measured one from the Crystallography Open Database", "space_group": "C2/c", "cell": {"a": 17.829, "b": 6.713, "c": 9.347, "beta": 109.51}, "sites": [["C", "4e", 0, 0.0899, 0.25], ["C", "8f", 0.0661, 0.2177, 0.2255], ["C", "8f", 0.1359, 0.0828, 0.2239], ["C", "8f", 0.148, 0.4982, 0.8493], ["H", "8f", 0.004, 0.351, 0.4294], ["H", "8f", 0.0215, 0.008, 0.3364], ["H", "8f", 0.1369, 0.441, 0.751], ["H", "8f", 0.1446, 0.402, 0.9222], ["H", "8f", 0.2027, 0.45, 0.383], ["O", "8f", 0.0427, 0.3144, 0.0851], ["O", "8f", 0.0914, 0.349, 0.3503], ["F", "8f", 0.1108, 0.0672, 0.6247], ["F", "8f", 0.1722, 0.002, 0.3601], ["F", "8f", 0.191, 0.1829, 0.1845]]}}, "values": {"formation_energy_eV_per_atom": -0.901, "energy_above_hull_meV_per_atom": 259, "cohesive_energy_eV_per_atom": 4.38, "band_gap_eV": 6.81, "gap_is_direct": true, "least_direct_gap_eV": 6.81, "density_g_per_cm3": 1.84, "volume_Å3_per_atom": 9.1, "magnetic_order": "none", "covalent_groups_of_non_metals_per_formula_unit": {"C7H10F6O4": 1}, "dimensions_of_bonding": 0, "is_polar": false, "nearest_neighbours_Å": {"H–O": 0.98, "C–H": 1.09, "C–F": 1.34, "C–O": 1.39}, "neighbours": {"C1": "2 H at 1.09 Å (109° apart) and 2 C at 1.53 Å (C–C–C 112°)", "C2": "2 O at 1.39 and 1.41 Å and 2 C at 1.53 and 1.55 Å", "C3": "3 F at 1.34 Å and 1 C at 1.55 Å", "C4": "3 H at 1.09 Å and 1 O at 1.43 Å", "H1": "1 O at 0.98 Å, facing 1 O at 1.81 Å (O–H···O 142°)", "H2, H3, H4 and H5": "1 C at 1.09 Å", "O1": "1 H at 0.98 Å and 1 C at 1.39 Å", "O2": "2 C at 1.41 and 1.43 Å (118° apart)", "F1, F2 and F3": "1 C at 1.34 Å"}, "lowest_mixture_of_other_formulas": [{"formula": "(H3O)(HF)3F", "space_group": "P-1", "share_of_atoms": 0.407, "formation_energy_eV_per_atom": -1.541, "structure_is_from": "the Materials Project"}, {"formula": "(H3O)(HF)F", "space_group": "P2_1/c", "share_of_atoms": 0.259, "formation_energy_eV_per_atom": -1.46, "structure_is_from": "the Materials Project"}, {"formula": "C", "share_of_atoms": 0.222}, {"formula": "CO2", "space_group": "Pa-3", "share_of_atoms": 0.111, "formation_energy_eV_per_atom": -1.384, "structure_is_from": "the Materials Project"}], "energy_above_that_mixture_meV_per_atom": 259}, "measured": ["Measured at 100 K: a = 17.829 Å, b = 6.713 Å, c = 9.347 Å and β = 109.51° (Koen et al., Acta Crystallographica E, 2011; COD 2232892). The relaxed volume is 6.8% smaller. In the measured cell, the relaxed fractional coordinates put every atom but H within 0.19 Å of its measured place, and every H within 0.32 Å. A measured place of H is often rough, above all where it was found with X-rays, which hardly see H and put it too near the atom that it is bonded to."], "notes_on_the_results": {"notes": ["DFT reaches this structure both by itself and after a learned potential has taken the relaxation's first steps. No distortion of lower symmetry was looked for, except any that an order of spins or orbitals brings, so the crystal may be unstable against one.", "Its volume ends 7% smaller than in the measured structure from which it began. The calculation leaves out thermal and zero-point expansion.", "The strongest bonds, judged by their lengths, form separate C₇H₁₀O₄F₆ groups, and the shortest contact between those is H–H at 2.29 Å. Between atoms other than H it is O–F at 2.92 Å.", "No moments survive from a start with parallel spins.", "The band gap is direct, at Γ."]}, "run_times": {"relaxation_and_ground_state": ["The learned potential PET-MAD, first guess at the structure, which DFT may not use (54 atoms): 21 s on 4 vCPUs (Intel Xeon).", "r²SCAN+rVV10 single point, 2 runs (54 atoms, spin-polarised): 11 s (16 k-points) and 15 s (24 k-points) on 16 vCPUs (AMD EPYC).", "r²SCAN+rVV10 relaxation, 4 runs (54 atoms): from 17 s (15 k-points, 9 steps) to 28 s (15 k-points, 10 steps) on 16 vCPUs, summing to 88 s.", "r²SCAN+rVV10 single point with band energies, 2 runs (54 atoms, 30 k-points): 6 s (bands at 5 k-points) and 23 s (bands at 74 k-points) on 16 vCPUs (AMD EPYC).", "Together these used 40 vCPU-minutes."]}}